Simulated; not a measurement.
{"formula": "SrLa2Au2", "space_group": "P4/mbm", "property": "Mössbauer parameters", "of": {"nucleus": "197Au"}, "method": {"name": "r²SCAN", "program": "dft", "known_error": "Those of linear gold(I) were 11 to 38% too small, and those of square-planar gold(III) up to 1.9 mm/s off, most of all where the measured one is near zero."}, "notes": ["Spin–orbit coupling is left out, which can move the gradients at and beside Au. In our tests it moved some heavy elements' by next to nothing, and Bi's in Bi₂Se₃ by over half.", "The line was fitted to shifts from −1.47 to +2.45 mm/s, so one outside that range may be further off."], "values": {"sites": {"Au": {"isomer_shift_mm_per_s": null, "quadrupole_splitting_mm_per_s": 1.59, "Vzz_1e21_V_per_m2": 14.8, "asymmetry": 0.3, "Vzz_axis": "along c"}}}, "structure": {"cell": {"a": 8.627, "c": 4.051}, "sites": [["Sr", "2a", 0, 0, 0], ["La", "4h", 0.1569, 0.6569, 0.5], ["Au", "4g", 0.3677, 0.8677, 0]], "relaxed_in": "r²SCAN", "starting_structure": "a calculated one from the Alexandria database"}, "ground_state": {"method": "r²SCAN", "program": "dft", "energy_above_hull_meV_per_atom": 56, "magnetic_order": "none"}, "notes_on_the_results": {"notes": ["The parameters are for atoms at rest. Velocities are for the γ ray of 77.3 keV. The splitting has the sign of eQVzz, for the ground level's tabulated quadrupole moment Q of +547 mb (Stone, IAEA, INDC(NDS)-0833, 2021).", "At Au the isomer shift comes out as +6.98 mm/s.", "By Löwdin's projections in the DFT code, Au's d orbitals hold 9.59 electrons, and dxy + dx²−y² − (dxz + dyz)/2 − dz² is −0.01, with z along the axis of Vzz. These counts move charge from anions to cations, so they compare only between sites with like neighbours, and to about 0.03 electron. A positive imbalance makes Vzz more positive, but uneven p orbitals, which aren't counted, often outweigh it.", "The isomer shift is against a source in Pt, from the density at the nucleus by a straight line that is fitted to the measured shifts of 12 sites. It misses those by nearly a fifth of their range, so the shift isn't given as a value."]}, "run_times": {"this_property": ["r²SCAN single point with electric field gradients (10 atoms, 1,274 k-points): 75 s on 4 vCPUs (Intel Xeon).", "r²SCAN single point with electric field gradients on a coarser k-mesh as a check (10 atoms, 648 k-points): 2.0 min on 4 vCPUs (Intel Xeon).", "r²SCAN single point (10 atoms, 300 k-points): 36 s on 4 vCPUs (AMD EPYC).", "Together these used 15 vCPU-minutes."]}}